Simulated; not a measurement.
{"formula": "Hf2NbFe", "space_group": "P4/mmm", "property": "plasma frequency and Fermi velocity", "method": {"name": "r²SCAN", "program": "The DFT code and BoltzTraP2 26.3.1", "known_error": "In our tests on 28 metals, its plasma frequencies missed the measured ones by 13% in the median and were mostly too high, most of all in the magnets Fe and FeSn, at 1.7 and 2.6 times the measured."}, "notes": ["BoltzTraP2 interpolated the bands from 270 irreducible k-points. The sums over the Fermi surface are at 300 K, without spin–orbit coupling. The plasma frequency is Drude's, unscreened. All electrons are taken to have one mean free path λ, which isn't calculated. Correlations that make electrons heavier are left out.", "These are the figures of the magnetic order that is given, and can change much with that order.", "The remaining notes are on the crystal's structure and ground state.", "r²SCAN puts the magnetic metals Cr, Fe and Co too low in energy beside many of their compounds, so one that has been made can seem unstable, most of all where that element is among its competing phases.", "r²SCAN can give a metal moments that are too large, or that the real one lacks, and can choose the wrong order."], "structure": {"cell": {"a": 3.166, "c": 7.132}, "sites": [["Hf", "2g", 0, 0, 0.284], ["Nb", "1c", 0.5, 0.5, 0], ["Fe", "1d", 0.5, 0.5, 0.5]], "relaxed_in": "r²SCAN", "starting_structure": "a calculated one from the Alexandria database"}, "values": {"plasma_frequency_eV": 4.89, "rms_fermi_velocity_1e5_m_per_s": 4.75, "resistivity_times_mean_free_path_1e-16_ohm_m2": 10.2, "lowest_plasma_frequency_eV": 3.65, "highest_plasma_frequency_eV": 5.4, "resistivity_times_mean_free_path_along_best_axis_1e-16_ohm_m2": 8.5, "resistivity_times_mean_free_path_along_worst_axis_1e-16_ohm_m2": 17.1, "spin_polarisation_of_current_percent": -7}, "ground_state": {"method": "r²SCAN", "program": "dft", "energy_above_hull_meV_per_atom": 98, "magnetic_order": "ferromagnetic"}, "notes_on_the_results": {"notes": ["The plasma frequency is 5.40 eV in the ab plane and 3.65 along c, with a root mean square of 4.89.", "The resistivity times λ is 8.50 × 10⁻¹⁶ Ω m² in the ab plane and 17.1 along c, with a harmonic mean of 10.2.", "The mean plasma frequency is 3.33 eV for the majority spin and 3.57 eV for the minority spin, which add in squares. In these sums the two spins have 0.41 and 0.31 states per eV and atom, with root-mean-square velocities of 4.30 and 5.29 × 10⁵ m/s. With one relaxation time, the current's spin polarisation is 7%, in favour of the minority spin."]}, "run_times": {"this_property": ["r²SCAN single point with band energies, 3 runs (4 atoms, 3,600 k-points, spin-polarised): from 19 s (bands at 105 k-points) to 29 s (bands at 320 k-points) on 16 vCPUs (AMD EPYC), summing to 70 s.", "BoltzTraP2, band interpolation and Boltzmann transport, 2 runs (4 atoms, 11 bands): 7 s (105 irreducible k-points) and 8 s (270 irreducible k-points) on 4 vCPUs (Intel Xeon).", "Together these used 20 vCPU-minutes."]}}